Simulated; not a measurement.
{"formula": "CePdBi", "space_group": "F-43m", "property": "a calculation that gave no result", "of": {"calculation": "a fit to the energies of spin orders", "settings": {"transition": "Néel"}}, "method": {"name": "a fit to the energies of spin orders, for the crystal as relaxed in r²SCAN+rVV10", "program": "The DFT code for the ground state"}, "notes": ["The remaining notes are on the crystal's structure and ground state.", "r²SCAN leaves the 4f electron of trivalent Ce at the Fermi level, which can make an insulator a metal. A partly filled 4f shell has several states in r²SCAN, and a calculation can end in one that is up to 0.1 eV per atom above the lowest.", "In our tests on intermetallic compounds and pnictides of trivalent Ce, HSE06 narrowed the gap in over a third, and widened it in most others. So the gap in r²SCAN+rVV10 can be too wide as well as too narrow.", "With spin–orbit coupling a gap in r²SCAN+rVV10 is usually too narrow, so it needn't be nearer the real one than the gap without.", "r²SCAN+rVV10 can choose the wrong magnetic order, or give one to a crystal that really has none."], "caution": "The crystal's structure or ground state is in some doubt; see the notes after the results.", "structure": {"cell": {"a": 6.827}, "sites": [["Ce", "4a", 0, 0, 0], ["Pd", "4c", 0.25, 0.25, 0.25], ["Bi", "4b", 0.5, 0.5, 0.5]], "relaxed_in": "r²SCAN+rVV10", "starting_structure": "a calculated one from the Materials Project"}, "ground_state": {"method": "r²SCAN+rVV10", "program": "dft", "energy_above_hull_meV_per_atom": 0, "magnetic_order": "antiferromagnetic", "kind_of_order_is_decided_in_this_method": false}, "notes_on_the_results": {"notes": ["The script that sets up and analyses its runs stopped with an error, which tells nothing about the crystal or the program.", "The remaining notes are on the crystal's structure and ground state.", "The magnetic order is undecided, since the lowest states are too close to rank with confidence.", "The gap depends on the order: in r²SCAN+rVV10 and on the same k-points, another state, with a net moment of 1.0 μB per formula unit, has a gap that is 0.14 eV narrower."]}, "run_times": {"this_calculation": ["r²SCAN+rVV10 single point, 12 runs (spin-polarised): from 37 s (6 atoms, 108 k-points) to 3.5 min (12 atoms, 100 k-points) on 4 vCPUs (AMD EPYC), summing to 21 min.", "UppASD, classical Heisenberg Monte Carlo temperature scan with the model's ground state, unfinished (2 spins and 24 couplings per cell, supercells of some thousands of spins): 27 s on 16 vCPUs (Intel Xeon).", "Together these used 93 vCPU-minutes."]}}